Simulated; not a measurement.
{"formula": "Al2Si2O7", "space_group": "C2/c", "property": "shifts of the vibrations at Γ with pressure", "method": {"name": "harmonic modes at Γ, from force constants by perturbation theory in r²SCAN, in cells with 2% less and more volume, with the shape and atoms relaxed", "program": "The DFT code, with our own scripts for the modes and their slopes", "known_error": "In our tests on 14 insulators without moments, half of 62 measured slopes, all under 10 cm⁻¹ per GPa, were met within 0.4, and nine in ten within 1.1."}, "notes": ["A Grüneisen parameter is −d ln ν/d ln V, and a slope is that times the frequency over the bulk modulus, both at zero pressure and 0 K.", "In our tests, two codes' Grüneisen parameters differed by up to 0.15 for lines above 170 cm⁻¹, and mostly by up to 0.4 for those from 90 to 150, and none under 90 was compared. For a line near 90 cm⁻¹ that pressure softens fast, they were −5.9 and −4.4.", "Polar modes are taken at their transverse frequencies.", "The cell's angles change too, so the axes' changes needn't add up to the volume's.", "The remaining notes are on the crystal's structure and ground state.", "The gap in r²SCAN is typically 20 to 30% too narrow, by our tests."], "values": {"highest_mode_slope_cm-1_per_GPa": 5.5, "highest_mode_gruneisen_parameter": 0.67, "least_gruneisen_parameter_of_modes_from_50_cm-1": -0.66, "modes": [{"frequency_cm-1": 130, "symmetry": "Au", "allowed_in": "infrared", "gruneisen_parameter": -0.6, "slope_cm-1_per_GPa": -0.6, "kinetic_energy_and_motion": "O 85%"}, {"frequency_cm-1": 141, "symmetry": "Ag", "allowed_in": "Raman", "gruneisen_parameter": 0.1, "slope_cm-1_per_GPa": 0.1, "kinetic_energy_and_motion": "O 77%, Si 23%"}, {"frequency_cm-1": 165, "symmetry": "Bg", "allowed_in": "Raman", "gruneisen_parameter": -0.6, "slope_cm-1_per_GPa": -0.7, "kinetic_energy_and_motion": "O 66%, Si 27%"}, {"frequency_cm-1": 176, "symmetry": "Ag", "allowed_in": "Raman", "gruneisen_parameter": 0.65, "slope_cm-1_per_GPa": 0.8, "kinetic_energy_and_motion": "O 92%"}, {"frequency_cm-1": 180, "symmetry": "Bu", "allowed_in": "infrared", "gruneisen_parameter": -0.58, "slope_cm-1_per_GPa": -0.8, "kinetic_energy_and_motion": "O 63%, Al 31%"}, {"frequency_cm-1": 186, "symmetry": "Bg", "allowed_in": "Raman", "gruneisen_parameter": 0.44, "slope_cm-1_per_GPa": 0.6, "kinetic_energy_and_motion": "O 77%, Si 17%"}, {"frequency_cm-1": 202, "symmetry": "Au", "allowed_in": "infrared", "gruneisen_parameter": 0.22, "slope_cm-1_per_GPa": 0.3, "kinetic_energy_and_motion": "Al 50%, O 48%"}, {"frequency_cm-1": 205, "symmetry": "Bu", "allowed_in": "infrared", "gruneisen_parameter": 0.25, "slope_cm-1_per_GPa": 0.4, "kinetic_energy_and_motion": "O 84%"}, {"frequency_cm-1": 236, "symmetry": "Bg", "allowed_in": "Raman", "gruneisen_parameter": -0.66, "slope_cm-1_per_GPa": -1.1, "kinetic_energy_and_motion": "O 80%, Si 17%"}, {"frequency_cm-1": 282, "symmetry": "Bg", "allowed_in": "Raman", "gruneisen_parameter": 0.33, "slope_cm-1_per_GPa": 0.7, "kinetic_energy_and_motion": "Al 50%, O 33%, Si 17%"}, {"frequency_cm-1": 289, "symmetry": "Ag", "allowed_in": "Raman", "gruneisen_parameter": 0.46, "slope_cm-1_per_GPa": 1.0, "kinetic_energy_and_motion": "O 42%, Al 38%, Si 20%"}, {"frequency_cm-1": 295, "symmetry": "Au", "allowed_in": "infrared", "gruneisen_parameter": 0.28, "slope_cm-1_per_GPa": 0.6, "kinetic_energy_and_motion": "O 83%"}, {"frequency_cm-1": 306, "symmetry": "Bu", "allowed_in": "infrared", "gruneisen_parameter": -0.22, "slope_cm-1_per_GPa": -0.5, "kinetic_energy_and_motion": "O 45%, Si 29%, Al 25%"}, {"frequency_cm-1": 323, "symmetry": "Au", "allowed_in": "infrared", "gruneisen_parameter": -0.03, "slope_cm-1_per_GPa": -0.1, "kinetic_energy_and_motion": "O 61%, Al 36%"}, {"frequency_cm-1": 326, "symmetry": "Ag", "allowed_in": "Raman", "gruneisen_parameter": 0.73, "slope_cm-1_per_GPa": 1.7, "kinetic_energy_and_motion": "Al 74%, O 21%"}, {"frequency_cm-1": 329, "symmetry": "Bu", "allowed_in": "infrared", "gruneisen_parameter": 0.38, "slope_cm-1_per_GPa": 0.9, "kinetic_energy_and_motion": "O 65%, Al 31%"}, {"frequency_cm-1": 339, "symmetry": "Bg", "allowed_in": "Raman", "gruneisen_parameter": 0.56, "slope_cm-1_per_GPa": 1.4, "kinetic_energy_and_motion": "Al 52%, O 35%"}, {"frequency_cm-1": 347, "symmetry": "Ag", "allowed_in": "Raman", "gruneisen_parameter": 0.14, "slope_cm-1_per_GPa": 0.3, "kinetic_energy_and_motion": "O 76%"}, {"frequency_cm-1": 360, "symmetry": "Bg", "allowed_in": "Raman", "gruneisen_parameter": 0.18, "slope_cm-1_per_GPa": 0.5, "kinetic_energy_and_motion": "O 83%"}, {"frequency_cm-1": 367, "symmetry": "Au", "allowed_in": "infrared", "gruneisen_parameter": 0.73, "slope_cm-1_per_GPa": 1.9, "kinetic_energy_and_motion": "O 61%, Si 27%"}, {"frequency_cm-1": 373, "symmetry": "Ag", "allowed_in": "Raman", "gruneisen_parameter": 0.89, "slope_cm-1_per_GPa": 2.4, "kinetic_energy_and_motion": "O 59%, Si 24%, Al 17%"}, {"frequency_cm-1": 407, "symmetry": "Au", "allowed_in": "infrared", "gruneisen_parameter": -0.01, "slope_cm-1_per_GPa": 0.0, "kinetic_energy_and_motion": "O 61%, Si 22%, Al 17%"}, {"frequency_cm-1": 409, "symmetry": "Bu", "allowed_in": "infrared", "gruneisen_parameter": 0.11, "slope_cm-1_per_GPa": 0.3, "kinetic_energy_and_motion": "O 71%, Si 19%"}, {"frequency_cm-1": 410, "symmetry": "Bg", "allowed_in": "Raman", "gruneisen_parameter": 0.52, "slope_cm-1_per_GPa": 1.5, "kinetic_energy_and_motion": "O 66%, Si 19%"}, {"frequency_cm-1": 413, "symmetry": "Bu", "allowed_in": "infrared", "gruneisen_parameter": 0.35, "slope_cm-1_per_GPa": 1.1, "kinetic_energy_and_motion": "O 90%"}, {"frequency_cm-1": 414, "symmetry": "Bg", "allowed_in": "Raman", "gruneisen_parameter": 0.9, "slope_cm-1_per_GPa": 2.7, "kinetic_energy_and_motion": "O 85%"}, {"frequency_cm-1": 425, "symmetry": "Ag", "allowed_in": "Raman", "gruneisen_parameter": 0.39, "slope_cm-1_per_GPa": 1.2, "kinetic_energy_and_motion": "O 85%"}, {"frequency_cm-1": 444, "symmetry": "Bu", "allowed_in": "infrared", "gruneisen_parameter": -0.16, "slope_cm-1_per_GPa": -0.5, "kinetic_energy_and_motion": "O 63%, Si 24%"}, {"frequency_cm-1": 470, "symmetry": "Ag", "allowed_in": "Raman", "gruneisen_parameter": 0.33, "slope_cm-1_per_GPa": 1.1, "kinetic_energy_and_motion": "O 71%, Al 23%"}, {"frequency_cm-1": 485, "symmetry": "Au", "allowed_in": "infrared", "gruneisen_parameter": 0.45, "slope_cm-1_per_GPa": 1.6, "kinetic_energy_and_motion": "O 83%"}, {"frequency_cm-1": 492, "symmetry": "Ag", "allowed_in": "Raman", "gruneisen_parameter": 0.44, "slope_cm-1_per_GPa": 1.6, "kinetic_energy_and_motion": "O 79%"}, {"frequency_cm-1": 506, "symmetry": "Bg", "allowed_in": "Raman", "gruneisen_parameter": 0.5, "slope_cm-1_per_GPa": 1.8, "kinetic_energy_and_motion": "O 68%, Al 24%"}, {"frequency_cm-1": 524, "symmetry": "Bg", "allowed_in": "Raman", "gruneisen_parameter": 0.87, "slope_cm-1_per_GPa": 3.3, "kinetic_energy_and_motion": "O 45%, Al 33%, Si 22%"}, {"frequency_cm-1": 544, "symmetry": "Bu", "allowed_in": "infrared", "gruneisen_parameter": 1.31, "slope_cm-1_per_GPa": 5.1, "kinetic_energy_and_motion": "O 63%, Al 25%"}, {"frequency_cm-1": 545, "symmetry": "Au", "allowed_in": "infrared", "gruneisen_parameter": 1.25, "slope_cm-1_per_GPa": 5.0, "kinetic_energy_and_motion": "O 67%, Al 30%"}, {"frequency_cm-1": 556, "symmetry": "Bu", "allowed_in": "infrared", "gruneisen_parameter": 0.95, "slope_cm-1_per_GPa": 3.8, "kinetic_energy_and_motion": "O 71%, Al 22%"}, {"frequency_cm-1": 560, "symmetry": "Au", "allowed_in": "infrared", "gruneisen_parameter": 0.45, "slope_cm-1_per_GPa": 1.8, "kinetic_energy_and_motion": "O 57%, Al 28%, Si 15%"}, {"frequency_cm-1": 561, "symmetry": "Bg", "allowed_in": "Raman", "gruneisen_parameter": 0.57, "slope_cm-1_per_GPa": 2.3, "kinetic_energy_and_motion": "O 49%, Al 26%, Si 24%"}, {"frequency_cm-1": 587, "symmetry": "Ag", "allowed_in": "Raman", "gruneisen_parameter": 1.03, "slope_cm-1_per_GPa": 4.4, "kinetic_energy_and_motion": "O 54%, Al 27%, Si 19%"}, {"frequency_cm-1": 612, "symmetry": "Bg", "allowed_in": "Raman", "gruneisen_parameter": 1.09, "slope_cm-1_per_GPa": 4.8, "kinetic_energy_and_motion": "O 63%, Al 31%"}, {"frequency_cm-1": 614, "symmetry": "Ag", "allowed_in": "Raman", "gruneisen_parameter": 0.75, "slope_cm-1_per_GPa": 3.3, "kinetic_energy_and_motion": "O 40%, Al 39%, Si 21%"}, {"frequency_cm-1": 637, "symmetry": "Bu", "allowed_in": "infrared", "gruneisen_parameter": 0.75, "slope_cm-1_per_GPa": 3.5, "kinetic_energy_and_motion": "O 41%, Al 38%, Si 21%"}, {"frequency_cm-1": 638, "symmetry": "Au", "allowed_in": "infrared", "gruneisen_parameter": 0.9, "slope_cm-1_per_GPa": 4.1, "kinetic_energy_and_motion": "O 71%, Si 19%"}, {"frequency_cm-1": 643, "symmetry": "Au", "allowed_in": "infrared", "gruneisen_parameter": 0.49, "slope_cm-1_per_GPa": 2.3, "kinetic_energy_and_motion": "Al 36%, O 32%, Si 31%"}, {"frequency_cm-1": 692, "symmetry": "Ag", "allowed_in": "Raman", "gruneisen_parameter": 0.95, "slope_cm-1_per_GPa": 4.8, "kinetic_energy_and_motion": "Al 42%, O 31%, Si 27%"}, {"frequency_cm-1": 707, "symmetry": "Bg", "allowed_in": "Raman", "gruneisen_parameter": 0.71, "slope_cm-1_per_GPa": 3.6, "kinetic_energy_and_motion": "O 42%, Al 36%, Si 22%"}, {"frequency_cm-1": 726, "symmetry": "Ag", "allowed_in": "Raman", "gruneisen_parameter": 0.54, "slope_cm-1_per_GPa": 2.9, "kinetic_energy_and_motion": "Si 55%, O 43%"}, {"frequency_cm-1": 732, "symmetry": "Bu", "allowed_in": "infrared", "gruneisen_parameter": 0.74, "slope_cm-1_per_GPa": 3.9, "kinetic_energy_and_motion": "O 46%, Al 38%, Si 16%"}, {"frequency_cm-1": 772, "symmetry": "Au", "allowed_in": "infrared", "gruneisen_parameter": 0.63, "slope_cm-1_per_GPa": 3.5, "kinetic_energy_and_motion": "Si 55%, O 30%, Al 15%"}, {"frequency_cm-1": 840, "symmetry": "Bu", "allowed_in": "infrared", "gruneisen_parameter": 1.14, "slope_cm-1_per_GPa": 6.9, "kinetic_energy_and_motion": "O 77%, Si 23%; stretches Si–O"}, {"frequency_cm-1": 847, "symmetry": "Au", "allowed_in": "infrared", "gruneisen_parameter": 1.09, "slope_cm-1_per_GPa": 6.7, "kinetic_energy_and_motion": "O 66%, Si 31%; stretches Si–O"}, {"frequency_cm-1": 866, "symmetry": "Bu", "allowed_in": "infrared", "gruneisen_parameter": 0.97, "slope_cm-1_per_GPa": 6.1, "kinetic_energy_and_motion": "O 66%, Si 34%; stretches Si–O"}, {"frequency_cm-1": 923, "symmetry": "Au", "allowed_in": "infrared", "gruneisen_parameter": 0.85, "slope_cm-1_per_GPa": 5.7, "kinetic_energy_and_motion": "O 69%, Si 23%; stretches Si–O"}, {"frequency_cm-1": 948, "symmetry": "Bg", "allowed_in": "Raman", "gruneisen_parameter": 0.97, "slope_cm-1_per_GPa": 6.7, "kinetic_energy_and_motion": "O 85%; stretches Si–O"}, {"frequency_cm-1": 949, "symmetry": "Ag", "allowed_in": "Raman", "gruneisen_parameter": 1.0, "slope_cm-1_per_GPa": 6.8, "kinetic_energy_and_motion": "O 76%, Si 24%; stretches Si–O"}, {"frequency_cm-1": 983, "symmetry": "Ag", "allowed_in": "Raman", "gruneisen_parameter": 0.84, "slope_cm-1_per_GPa": 6.0, "kinetic_energy_and_motion": "O 78%, Si 22%; stretches Si–O"}, {"frequency_cm-1": 1006, "symmetry": "Bg", "allowed_in": "Raman", "gruneisen_parameter": 0.88, "slope_cm-1_per_GPa": 6.4, "kinetic_energy_and_motion": "O 71%, Si 28%; stretches Si–O"}, {"frequency_cm-1": 1065, "symmetry": "Ag", "allowed_in": "Raman", "gruneisen_parameter": 0.49, "slope_cm-1_per_GPa": 3.8, "kinetic_energy_and_motion": "O 75%, Si 22%; stretches Si–O"}, {"frequency_cm-1": 1072, "symmetry": "Bu", "allowed_in": "infrared", "gruneisen_parameter": 0.4, "slope_cm-1_per_GPa": 3.1, "kinetic_energy_and_motion": "O 74%, Si 25%; stretches Si–O"}, {"frequency_cm-1": 1080, "symmetry": "Bu", "allowed_in": "infrared", "gruneisen_parameter": 1.01, "slope_cm-1_per_GPa": 7.9, "kinetic_energy_and_motion": "O 82%, Si 18%; stretches Si–O"}, {"frequency_cm-1": 1084, "symmetry": "Bg", "allowed_in": "Raman", "gruneisen_parameter": 0.78, "slope_cm-1_per_GPa": 6.1, "kinetic_energy_and_motion": "O 85%; stretches Si–O"}, {"frequency_cm-1": 1089, "symmetry": "Au", "allowed_in": "infrared", "gruneisen_parameter": 0.46, "slope_cm-1_per_GPa": 3.6, "kinetic_energy_and_motion": "O 74%, Si 21%; stretches Si–O"}, {"frequency_cm-1": 1130, "symmetry": "Bg", "allowed_in": "Raman", "gruneisen_parameter": 0.67, "slope_cm-1_per_GPa": 5.5, "kinetic_energy_and_motion": "O 66%, Si 34%; stretches Si–O"}], "bulk_modulus_GPa": 138, "percent_change_of_axes_for_1_percent_of_volume": {"a": 0.6, "b": 0.2, "c": 0.23}}, "structure": {"cell": {"a": 6.91, "b": 7.656, "c": 9.4, "beta": 111.5}, "sites": [["Al", "8f", 0.1753, 0.0743, 0.4782], ["Si", "8f", 0.2386, 0.2533, 0.7953], ["O", "4e", 0, 0.6817, 0.25], ["O", "8f", 0.1078, 0.0901, 0.1055], ["O", "8f", 0.2144, 0.4209, 0.106], ["O", "8f", 0.2192, 0.2685, 0.366]], "relaxed_in": "r²SCAN", "starting_structure": "a calculated one from the Materials Project"}, "ground_state": {"method": "r²SCAN", "program": "dft", "energy_above_hull_meV_per_atom": 8, "magnetic_order": "none"}, "notes_on_the_results": {"notes": ["A separate calculation of its harmonic spectrum, by frozen waves, found no imaginary mode at its own wavevectors."]}, "run_times": {"this_property": ["r²SCAN relaxation in a fixed cell, 7 runs (22 atoms, 180 k-points): from 12 s (2 steps) to 53 s (5 steps) on 16 vCPUs (AMD EPYC), summing to 2.8 min.", "r²SCAN DFPT Γ-point phonons with their ground state, 3 runs (22 atoms, 45 k-points): 22 to 27 s each on 16 vCPUs (AMD EPYC), summing to 74 s.", "Together these used 64 vCPU-minutes."]}}